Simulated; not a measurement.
{"formula": "Eu2SI2", "space_group": "R-3m", "property": "orbital make-up of the electronic states", "method": {"name": "r²SCAN+rVV10, with Löwdin's projections of the states", "program": "our DFT code", "known_error": "In our tests on 61 crystals, our DFT code and VASP agreed within 0.05 eV on a centre and 1 point on a share nine times in ten, but another choice of orbitals often changes a share by 10 to 60% of itself, and typically moves a centre by 0.1 eV, or by 0.3 for an early metal's d and 0.7 for a metal's p."}, "notes": ["Our DFT code projects the states on free atoms' orbitals, made orthogonal by Löwdin's method, and our own script averages over energy, so counts and shares are approximate.", "A shell's centre is the mean energy of the middle 80% of its filled states, over all its element's atoms, and its marks are the means around their 10% and 90% points. Its count includes its share of the bonds, so a formally empty shell has one too.", "Energies are from the valence-band top, and states are counted down to −12 eV, or −17 for Eu 5d, S 3p and I 5p. A shell may have gaps between its marks, so its centre is a mean and needn't be a level. Weight in a distant band can pull a mark far out, and the centre too.", "The shares of the highest filled and the lowest empty state are means over any states that are degenerate with them. Those within 0.3 eV can differ, since a flatter band nearby can outweigh that state.", "The rest of the states lies in shells that aren't named, such as most elements' outer s, or in no orbital, as between the atoms. Most metals' empty p shells aren't projected on, so their neighbours' counts and shares take in part of that weight.", "The d shell of Eu is wide enough to take in part of the neighbours' states, so its weight in the filled states can be too high.", "These states are calculated without spin–orbit coupling, which would split Eu 4f and I 5p, and could mix or swap the make-up of the band edges.", "The remaining notes are on the crystal's structure and ground state.", "r²SCAN can make the volume of a compound of divalent Eu 5% too small.", "r²SCAN puts europium's filled 4f states too high, so the real gap may be much wider than r²SCAN's.", "r²SCAN+rVV10 can choose the wrong magnetic order, or give one to a crystal that really has none."], "caution": "The crystal's structure or ground state is in some doubt; see the notes after the results.", "values": {"filled_shells": {"Eu 5d": {"electrons_per_atom": 1.4, "centre_eV": null, "lower_mark_eV": null, "upper_mark_eV": -2.2}, "Eu 4f": {"electrons_per_atom": 6.9, "centre_eV": -0.24, "lower_mark_eV": -0.3, "upper_mark_eV": -0.1}, "S 3p": {"electrons_per_atom": 4.7, "centre_eV": -4.05, "lower_mark_eV": -4.8, "upper_mark_eV": -3.3}, "I 5p": {"electrons_per_atom": 5.2, "centre_eV": -3.6, "lower_mark_eV": -4.6, "upper_mark_eV": -2.9}}, "shares_within_0.3_eV_of_the_valence_band_top_percent": {"Eu 4f": 98, "Eu 5d": 1, "I 5p": 1}, "shares_within_0.3_eV_of_the_conduction_band_bottom_percent": {"Eu 5d": 68, "Eu 4f": 22, "I 5p": 6, "S 3p": 1, "the rest": 3}, "shares_of_the_highest_filled_state_percent": {"Eu 4f": 91, "I 5p": 6, "S 3p": 3}, "shares_of_the_lowest_empty_state_percent": {"Eu 5d": 67, "Eu 4f": 25, "I 5p": 5, "the rest": 3}, "other_spins_edge_below_the_valence_band_top_eV": 2.52, "other_spins_edge_above_the_conduction_band_bottom_eV": 0.54, "top_and_bottom_have_opposite_spins": false}, "structure": {"cell": {"a": 4.344, "c": 31.715}, "sites": [["Eu", "6c", 0, 0, 0.3842], ["S", "3a", 0, 0, 0], ["I", "6c", 0, 0, 0.2203]], "relaxed_in": "r²SCAN+rVV10", "starting_structure": "a calculated one from the Alexandria database"}, "ground_state": {"method": "r²SCAN+rVV10", "program": "our DFT code", "energy_above_hull_meV_per_atom": 44, "magnetic_order": "ferromagnetic", "kind_of_order_is_decided_in_this_method": false}, "notes_on_the_results": {"notes": ["Part of Eu 5d lies far down, among the s bands, which pull its lower mark down to −13.6 eV, and can pull its centre too, which comes out at −5.17 eV, so neither is given as a value.", "The remaining notes are on the crystal's structure and ground state.", "The magnetic order is undecided, since the lowest states are too close to rank with confidence."]}, "run_times": {"this_property": ["Our DFT code, r²SCAN+rVV10 single point with density of states (5 atoms, 10×10×10 k-mesh, 15×15×15 k-mesh for the density of states, spin-polarised): 25 s on 16 vCPUs (AMD EPYC)."]}}